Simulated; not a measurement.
{"formula": "PtTe", "space_group": "R-3m", "property": "relaxed structure and ground state", "method": {"name": "vdW-DF2", "program": "VASP 6.6.1", "in_general": "The crystal is relaxed with density functional theory in VASP, a plane-wave PAW code, using vdW-DF2, a nonlocal van der Waals functional, with spin. DFT starts from a learned potential's guess (PET-MAD or PET-OMat) where that lies near the starting structure, and from the starting structure too where the guess goes far. A few collinear magnetic orders are tried wherever a moment survives, and the relaxation keeps the starting symmetry unless such an order lowers it. All this is at 0 K, for perfectly ordered crystals, without zero-point energy, spin–orbit coupling or a Hubbard U. VASP gives the energies, forces and stresses, and our own optimiser moves the atoms and the cell, with the stress corrected for the finite cutoff."}, "values": {"volume_Å3_per_atom": 27.02, "density_g_per_cm3": 9.92, "formation_energy_eV_per_atom": -0.316, "band_gap_eV": 0.0, "magnetic_order": "none"}, "structure": {"cell": {"a": 4.126, "c": 21.996}, "sites": [["Pt", "6c", 0, 0, 0.1305], ["Te", "6c", 0, 0, 0.4049]], "relaxed_in": "vdW-DF2", "starting_structure": "a measured one from the Crystallography Open Database", "before_relaxation": {"space_group": "R-3m", "cell": {"a": 3.963, "c": 19.98}, "sites": [["Pt", "6c", 0, 0, 0.13], ["Te", "6c", 0, 0, 0.402]]}}, "measured": ["Measured at an unlisted temperature: a = 3.963 Å and c = 19.980 Å (Zeitschrift für Kristallographie 193, 217, 1990; COD 8104022). The relaxed volume is 19.3% larger. In the measured cell, the relaxed fractional coordinates put every atom within 0.06 Å of its measured place."], "notes_on_the_results": {"notes": ["Relaxed PtTe: space group R-3m, 4 atoms in the primitive cell, 27.02 Å³ per atom, 9.92 g/cm³", "Neighbours: Pt has 3 Te at 2.71 Å and 3 Pt at 2.86 Å. Te has 3 Pt at 2.71 Å.", "The strongest bonds, judged by their lengths, form layers, and the shortest contact between those is Te–Te at 3.95 Å.", "Formation energy: −0.316 eV per atom, from fcc Pt (space group Fm-3m) and trigonal Te (space group P3_121).", "Magnetism: no moments. No lower state came from starting with parallel spins.", "Band gap (vdW-DF2): none, so it is a metal. The density of states at the Fermi level, averaged over about 0.1 eV, is 0.59 per eV per atom."]}, "run_times": {"this_calculation": ["VASP, vdW-DF2 single point, 3 runs (4 atoms, light settings): from 18 s (49 k-points, spin-polarised) to 40 s (256 k-points, spin-polarised) on 16 vCPUs, summing to 86 s.", "The learned potential PET-OMat, finite-difference Hessian to precondition DFT's relaxation, 2 runs (4 atoms): 12 to 17 s each on 4 vCPUs (AMD EPYC).", "VASP, vdW-DF2 relaxation, 2 runs (4 atoms): 2.4 min (242 k-points, 5 steps) and 5.5 min (1,323 k-points, 4 steps) on 16 vCPUs (AMD EPYC).", "VASP, vdW-DF2 single point with band energies (4 atoms, 500 k-points, bands at 150 k-points): 64 s on 16 vCPUs (AMD EPYC).", "Together these used 2.8 vCPU-hours."]}}